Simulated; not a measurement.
{"formula": "HfMo2O8", "space_group": "C2/c", "property": "point defect", "of": {"defect": "Al on Hf's site"}, "method": {"name": "r²SCAN supercell at one k-point, searched from several starting structures in PBEsol, relaxed in VASP, given its energies by single points in our DFT code, corrected for its size, and set against HSE06's band edges", "program": "VASP 6.6.1 for the supercells' structures, with our DFT code for their energies, our DFT code for the band edges and the permittivity, and pydefect 0.10.1 for the correction", "known_error": "Twenty-four acceptors' levels were 0.26 eV from measured ones on average, and mostly too deep; formation energies were 0.5 eV off for Schottky and Frenkel pairs, nearly all in halides, and a like calculation of neutral oxygen vacancies was 0.8 eV off. All those tests but the oxygen vacancies' had VASP's energies for the supercells, and not our DFT code's. The cells weren't relaxed again in our DFT code, which would usually change the energies only slightly."}, "notes": ["Charges from +3 to −1 were calculated, in a supercell of 88 atoms whose images lie 10.8 Å apart. There, at one mean-value k-point, away from Γ, VASP relaxed 16 defect structures with PBEsol, and then, with r²SCAN, the best at each charge that the defect held. A relaxation stops, often at its first step in the second functional, once it is predicted to gain under 4 meV more in the first or 8 meV in the second, and that gain is counted. One that runs out of steps may have up to 50 meV left. The size correction (after Kumagai and Oba) uses a static permittivity of 10.8 to 15.3 by axis.", "O₂ is taken as no richer than at 1000 K and 1 bar, and all else is at 0 K.", "The remaining notes are on the crystal's structure and ground state.", "In a wide-gap oxide of Ti, V, Nb, Ta, Mo or W, the gap in r²SCAN is typically 0 to 15% below the measured edge of absorption, by our tests."], "caution": "Some of these results are doubtful; see the notes after them.", "values": {"host_band_gap_eV": 4.38, "stable_charges": [3, 2, 1, -1], "transition_levels": [{"charges": "+3/+2", "above_valence_band_eV": 0.26, "below_conduction_band_eV": 4.12}, {"charges": "+2/+1", "above_valence_band_eV": 1.19, "below_conduction_band_eV": 3.19}, {"charges": "+1/-1", "above_valence_band_eV": 1.43, "below_conduction_band_eV": 2.95}], "formation_energy_with_fermi_level_at_valence_band_top_eV": {"+3": 0.6, "+2": 0.86, "+1": 2.05, "-1": 4.9}, "formation_energy_with_fermi_level_in_mid_gap_eV": 2.71, "growth_for_these_energies": {"favours_the_defect": "most", "chemical_potentials_from_elements_at_0_K_eV": {"Al": -6.86, "Hf": -9.27}, "in_equilibrium_with": ["O₂ gas at 1000 K and 1 bar", "solid MoO₃ from the Materials Project", "solid Al₂Mo₃O₁₂ from the Materials Project"]}, "unpaired_electrons": {"+3": 0, "+2": 1, "+1": 0, "-1": 0}}, "structure": {"cell": {"a": 11.453, "b": 7.882, "c": 7.444, "beta": 122.28}, "sites": [["Hf", "4e", 0, 0.0192, 0.25], ["Mo", "8f", 0.2179, 0.278, 0.7577], ["O", "8f", 0.0931, 0.1127, 0.58], ["O", "8f", 0.1333, 0.4629, 0.6639], ["O", "8f", 0.1451, 0.2034, 0.2873], ["O", "8f", 0.1534, 0.1644, 0.9381]], "relaxed_in": "r²SCAN", "starting_structure": "a calculated one from the Materials Project"}, "ground_state": {"method": "r²SCAN", "program": "our DFT code", "energy_above_hull_meV_per_atom": 0, "magnetic_order": "none"}, "notes_on_the_results": {"notes": ["Aligned by the mean electrostatic potential, HSE06's valence-band top lies 0.68 eV below r²SCAN's, and its conduction-band bottom 0.38 eV above r²SCAN's, whose gap is 3.31 eV with the supercell's settings. These values leave out spin–orbit coupling, which hardly changes the ground state's gap. Unless it is said below, a deep level stays put while those edges move, so its depth changes by that edge's shift.", "The formation energies and levels are from single points in our DFT code with r²SCAN, at the same k-point, on the structures that VASP relaxed: the perfect cell's and the defect's at charges of +3, +2, +1, 0 and −1, and also as the trapped hole distorts it. The elements' energies are our DFT code's too, as the chemical potentials are. The structures, the spins, the orbitals that decide which states count and the relaxation that follows a capture are VASP's. So are r²SCAN's own gap and band edges above, and the energy by which the perfect crystal traps a carrier, which therefore compares only roughly with the energies here.", "The level (+1/−1) takes more than one electron at once (negative U), and there the charge 0 lies 0.30 eV higher with its hole self-trapped (and its self-interaction taken out).", "At a charge of −1, it has 6 O at 1.92 to 2.14 Å, where Hf had 8 O at 2.11 to 2.29 Å (of which 2 O are now 2.72 to 2.90 Å away), and lies 0.4 Å off the site. At a charge of +1, it has 6 O at 1.83 to 2.01 Å, where Hf had 8 O at 2.11 to 2.29 Å (of which 2 O are now 2.63 to 3.15 Å away), and lies 0.6 Å off the site, and 2 O atoms have moved 1.0 Å towards the defect's site. At a charge of +2, with one unpaired electron and 65% of the atoms' spin on two O, it has 6 O at 1.78 to 2.03 Å, where Hf had 8 O at 2.11 to 2.29 Å (of which 2 O are now 2.69 to 3.14 Å away), and lies 0.6 Å off the site, and 2 O atoms have moved 1.4 to 1.5 Å towards the defect's site. At a charge of +3, it has 6 O at 1.76 to 2.17 Å, where Hf had 8 O at 2.11 to 2.29 Å (of which 2 O are now 2.80 to 2.93 Å away), and lies 0.7 Å off the site, and one O atom has moved 1.4 Å towards the defect's site.", "The following capture's numbers are only for information, and aren't settled, since one of its two states is never stable. At a charge of 0 the defect can capture an electron from the conduction-band bottom, which frees 3.25 eV. The atoms then move, by 4.0 amu^½ Å in mass-weighted distance, and give 1.03 eV to phonons, so the emission peaks at 2.23 eV. Of that relaxation, 0.26 eV is the correction for the cell's size, mostly for the ions' polarisation beyond it. The motion and its forces are only those within the cell. By the forces that set off that motion, the phonons' mean energy is 60 meV, and so the Huang–Rhys factor is 17. That makes the band 0.58 eV wide at half its height in the cold, and 0.65 eV at 300 K. The two states' parabolas cross 1.2 eV up, which is the classical barrier to capture without light. Any error in HSE06's gap passes into these energies. This capture is at the level (0/−1), 1.12 eV above the valence-band top and 3.25 eV below the conduction-band bottom. That isn't among the levels above, since the state at a charge of 0 misses being stable by 0.30 eV where it comes nearest. In that state the hole traps itself. 66% of its orbital is on one O, with 12% on another O nearby. The first O's bond to Mo, of 1.80 Å, lengthens by 0.14 Å, and its bond to Hf, of 2.22 Å, lengthens by 0.09 Å.", "That near the valence-band top, and at so high a charge, (+3/+2) may not lie in the gap at all, given the error of the correction for the cell's size.", "With the Fermi level at the valence-band top, the formation energy is 3.78 eV at a charge of 0. By these runs that charge is never stable.", "The level (+3/+2) lies inside r²SCAN's own valence band, and would leave the gap if it moved with that edge to HSE06's. By this method, the last hole at a charge of +3 is bound hardly more deeply, if at all, than one that traps itself in the perfect crystal, which gains 0.54 eV with its self-interaction avoided. So it may belong or pass to the host, and that charge may not be stable. This Al has no valence electron left to give once the defect's charge is −1, so at +1 and +3 the further holes are on the host's atoms, some of which may have formed a new bond. Only the nearest neighbours are listed, so longer bonds may be left out. In such a compound of Mo, HSE06's gap may be too wide as well as too narrow, and the levels' depths err with it. The edges' error also passes into the formation energies of charged states, and of those with a shallow or localised carrier.", "Another form of this crystal is 3 meV per atom lower, so this one may be unstable to a distortion that this supercell can't hold."]}, "run_times": {"this_property": ["Our DFT code, r²SCAN single point, 8 runs: from 14 s (22 atoms, 36 k-points) to 1.8 min (88 atoms, 1 k-point, charged cell) on 4 vCPUs, summing to 7.7 min.", "Our DFT code, HSE06 single point with band energies (22 atoms, 3×3×3 k-mesh, bands at 3 k-points): 88 s on 16 vCPUs (AMD EPYC).", "Our DFT code, r²SCAN single point with band energies, 2 runs (22 atoms, 75 k-points): 17 s (bands at 4 k-points) and 46 s (bands at 14 k-points) on 4 vCPUs.", "Our DFT code, r²SCAN DFPT Γ-point phonons, permittivity and Born charges with their ground state (22 atoms, 36 k-points, further k-points of its own for the field's response): 57 s on 16 vCPUs (AMD EPYC).", "pydefect, finite-size charge corrections, 29 runs: 2 to 6 s each on 4 vCPUs, summing to 90 s.", "Its runs, timed or not, include those on the perfect crystal, and any on an element, but not those behind its hull of competing phases."]}}